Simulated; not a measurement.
{"formula": "HfZrTi2N4", "space_group": "P2/m", "property": "relaxed structure and formation energy", "method": {"name": "r²SCAN", "program": "dft", "known_error": "On compounds other than oxides and halides in our tests, it missed measured formation enthalpies by 0.06 eV per atom and volumes by 1.6% on average. Its competing phases and elements may have used any of our builds. Put on one zero, their energies agreed within 0.13 meV per atom in nine of ten, but about one magnetic run in fifty ended in another state."}, "notes": ["A learned potential took the relaxation's first steps, and DFT finished it. No distortion of lower symmetry was looked for, except any that an order of spins or orbitals brings, so the crystal may be unstable against one.", "The values with spin–orbit coupling rest on a further run, with no atom moved. All the others leave it out.", "The hull is built from a list of measured and predicted phases of these elements, in the same method. Most of those were relaxed by a learned potential and then loosely by DFT, which in a few left the potential's cell as it was.", "In our tests the cohesive energies of 22 transition metals missed by 0.4 eV per atom on average, and a compound carries its elements' errors in proportion.", "The states at the Fermi level are averaged over about 0.1 eV.", "A label such as Ti1 counts that element's sites, in the structure's order.", "Our list of phases has no other structure of this formula, so none was compared."], "structure": {"cell": {"a": 5.366, "b": 3.125, "c": 5.419, "beta": 109.62}, "sites": [["Hf", "1a", 0, 0, 0], ["Zr", "1f", 0, 0.5, 0.5], ["Ti", "1e", 0.5, 0.5, 0], ["Ti", "1g", 0.5, 0, 0.5], ["N", "2m", 0.2634, 0, 0.7587], ["N", "2n", 0.2604, 0.5, 0.2495]], "relaxed_in": "r²SCAN", "before_relaxation": {"source": "a calculated one from the Alexandria database", "space_group": "P2/m", "cell": {"a": 5.393, "b": 3.135, "c": 5.45, "beta": 109.59}, "sites": [["Hf", "1a", 0, 0, 0], ["Zr", "1f", 0, 0.5, 0.5], ["Ti", "1e", 0.5, 0.5, 0], ["Ti", "1g", 0.5, 0, 0.5], ["N", "2m", 0.2646, 0, 0.7607], ["N", "2n", 0.2606, 0.5, 0.2484]]}}, "values": {"formation_energy_eV_per_atom": -1.888, "energy_above_hull_meV_per_atom": 68, "cohesive_energy_eV_per_atom": 6.96, "band_gap_eV": 0.0, "states_at_fermi_level_per_eV_per_atom": 0.39, "unenhanced_sommerfeld_coefficient_mJ_per_K2_per_mol_of_atoms": 0.93, "density_g_per_cm3": 8.18, "volume_Å3_per_atom": 10.7, "magnetic_order": "none", "formation_energy_with_spin_orbit_eV_per_atom": -1.887, "band_gap_with_spin_orbit_eV": 0.0, "states_at_fermi_level_with_spin_orbit_per_eV_per_atom": 0.39, "dimensions_of_bonding": 3, "is_polar": false, "nearest_neighbours_Å": {"Ti–N": 2.16, "Hf–N": 2.22, "Zr–N": 2.25}, "neighbours": {"Hf": "6 N (2 at 2.22 and 4 at 2.23 Å), 6 Ti (4 at 3.10 and 2 at 3.11 Å), 2 Hf at 3.13 Å and 4 Zr at 3.13 Å [HfN₆ octahedron]", "Zr": "6 N at 2.25 Å, 6 Ti (4 at 3.10 and 2 at 3.11 Å), 2 Zr at 3.13 Å and 4 Hf at 3.13 Å [ZrN₆ octahedron]", "Ti1": "6 N at 2.16 Å, 4 Hf at 3.10 Å, 2 Zr at 3.11 Å and 6 Ti at 3.13 Å [TiN₆ octahedron]", "Ti2": "6 N at 2.18 Å, 4 Zr at 3.10 Å, 2 Hf at 3.11 Å and 6 Ti at 3.13 Å [TiN₆ octahedron]", "N1": "3 Ti (2 at 2.16 and 1 at 2.18 Å), 1 Hf at 2.22 Å and 2 Zr at 2.25 Å", "N2": "3 Ti (1 at 2.16 and 2 at 2.18 Å), 2 Hf at 2.23 Å and 1 Zr at 2.25 Å"}, "lowest_mixture_of_other_formulas": [{"formula": "TiN", "space_group": "Fm-3m", "share_of_atoms": 0.5, "formation_energy_eV_per_atom": -1.943, "structure_is_from": "the Materials Project"}, {"formula": "HfZrN2", "space_group": "P6_3/mmc", "share_of_atoms": 0.5, "formation_energy_eV_per_atom": -1.97, "structure_is_from": "Alexandria"}], "energy_above_that_mixture_meV_per_atom": 68}, "notes_on_the_results": {"notes": ["Through its 6 N, Hf shares edges with 2 Hf, 4 Zr and 6 Ti, and corners with 6 Ti. Through its 6 N, Zr shares edges with 4 Hf, 2 Zr and 6 Ti, and corners with 6 Ti. Through its 6 N, Ti1 shares edges with 4 Hf, 2 Zr and 6 Ti, and corners with 6 Zr. Through its 6 N, Ti2 shares edges with 2 Hf, 4 Zr and 6 Ti, and corners with 6 Hf.", "The formation energy is relative to hcp Hf, ω-Zr (lower in r²SCAN than its usual form), ω-Ti (lower in r²SCAN than its usual form) and N₂ molecules.", "No lower state came from starting with parallel or opposed spins. The first, coarse run had moments, which died in the relaxation."]}, "run_times": {"relaxation_and_ground_state": ["The learned potential PET-MAD, first guess at the structure, which DFT may not use (8 atoms): 11 s on 4 vCPUs (Intel Xeon).", "r²SCAN single point, 8 runs (8 atoms): from 9 s (384 k-points, light settings) to 20 s (384 k-points, spin-polarised, light settings) on 4 vCPUs (AMD EPYC), summing to 1.9 min.", "r²SCAN single point, 5 runs: from 9 s (8 atoms, 1,008 k-points) to 20 s (16 atoms, 192 k-points, spin-polarised, light settings) on 16 vCPUs (AMD EPYC), summing to 75 s.", "r²SCAN relaxation, 3 runs (8 atoms): from 11 s (1,008 k-points, 4 steps) to 16 s (420 k-points, spin-polarised, 5 steps) on 16 vCPUs (AMD EPYC), summing to 41 s.", "r²SCAN single point with band energies (8 atoms, 540 k-points, bands at 702 k-points): 11 s on 16 vCPUs (AMD EPYC).", "r²SCAN single point with density of states (8 atoms, 250 k-points, 2,000-point k-mesh for the density of states): 8 s on 16 vCPUs (AMD EPYC).", "r²SCAN+SOC single point with density of states (8 atoms, 250 k-points, 2,000-point k-mesh for the density of states): 25 s on 16 vCPUs (AMD EPYC).", "Together these used 51 vCPU-minutes."]}}